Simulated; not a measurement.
{"formula": "Cu3GeS4", "space_group": "Pmn2_1", "property": "Bader charges", "method": {"name": "r²SCAN, with Bader's analysis of the density", "program": "our DFT code", "known_error": "In our tests on over 100 crystals, our DFT code's and VASP's mean charges of an element differed by 0.01 e in the median, and by about 0.3 e at most, in perchlorates, where our DFT code's match a calculation with all the electrons."}, "notes": ["A Bader charge is not an oxidation state: in a salt it's usually smaller, and in an alloy it also counts how the atoms share the space.", "Our own script averages the atoms' charges, and gives any maximum of the density on a bond between two like atoms of a non-metal or metalloid to those atoms.", "Electrons between the atoms, as in an electride, count as an atom's unless the density has a maximum there."], "values": {"mean_charges_e": {"Cu": 0.6, "Ge": 1.34, "S": -0.78}, "mean_basin_volumes_Å3": {"Cu": 13.2, "Ge": 13.3, "S": 22.7}}, "structure": {"cell": {"a": 7.332, "b": 6.379, "c": 6.144}, "sites": [["Cu", "2a", 0, 0.1599, 0], ["Cu", "4b", 0.2498, 0.3309, 0.4996], ["Ge", "2a", 0, 0.8321, 0.5042], ["S", "2a", 0, 0.1634, 0.6318], ["S", "2a", 0, 0.8293, 0.1367], ["S", "4b", 0.2507, 0.3344, 0.1303]], "relaxed_in": "r²SCAN", "starting_structure": "a calculated one from the Open Quantum Materials Database"}, "ground_state": {"method": "r²SCAN", "program": "our DFT code", "energy_above_hull_meV_per_atom": 8, "magnetic_order": "none"}, "notes_on_the_results": {"notes": ["The remaining notes are on the crystal's structure and ground state.", "The crystal lies 8 meV per atom above another structure of this formula, one from Alexandria in space group I-42m."]}, "run_times": {"this_property": ["Our DFT code, r²SCAN single point with Bader charges (16 atoms, 300 k-points): 37 s on 16 vCPUs (Intel Xeon)."]}}